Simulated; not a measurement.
{"material": "amorphous Ti₅₄Bi₃₀Ga₁₆ oxide", "family": "optical oxide films and glasses", "design": {"base": "Ti", "second": "Ga", "second_percent": 16, "third": "Bi", "third_percent": 30, "fourth": null, "fourth_percent": 0}, "nominal_atomic_percent": {"Bi": 10.83, "Ga": 5.78, "O": 63.9, "Ti": 19.49}, "method": "The learned potential PET-MAD-S 1.6 cooled 6 melts of about 98 atoms (starting temperature 3300 to 4000 K) at 72 to 87 K/ps, with its pressure corrected to DFT's, to 45% of their starting temperature, and then to 300 K in a few ps. r²SCAN+rVV10 then relaxed each glass's atoms and volume at 0 K. Springs kept the hot anions from pairing. So fast a quench leaves more disorder than a real glass has, and the composition may really crystallise or unmix. VASP then calculated the cells in r²SCAN+rVV10 at one k-point, without spin. A cell counts as relaxed if no force is over 0.15 eV/Å. A learned potential proposes how the ions follow a strain or a field, and directions in which it slides are pinned. That can leave one cell's modulus a fifth too high. The moduli are Voigt's averages, an upper bound. Neighbours are counted within 1.32 times the cation's usual distance to its three nearest anions, and their means are over the cations. The mean bond length averages each kind of bond's median. The formation energy is from the elements' crystals and molecules, whose runs had their own cutoff and k-meshes, with no correction. The electrons' responses are plain r²SCAN's. ε∞ and the Born charges are from our DFT code, by perturbation theory on a 3×3×3 mesh, and the ions' part of κ from its r²SCAN+rVV10 forces at one k-point. For the charges and the ions' part, our DFT code first relaxed each cell's atoms and volume again, in r²SCAN+rVV10. ε∞, the other values and any relaxed structure shown are of the cells as VASP had relaxed them. The spectrum is VASP's, of independent electrons on a 2×2×2 mesh, with the empty bands raised by HSE06's shift. Tauc's line is fitted where α is 30,000 to 200,000 per cm, and no gap is given where it ends well below the cells' lowest transitions. The index is at 633 nm, from our DFT code's ε∞, with that spectrum's dispersion.", "check_against_measurements": {"summary": "Against measurements on dense films and bulk glasses of oxides and oxynitrides, this method's mean error, and its root-mean-square error in a change, were: density 1% low and 5% (45 cases); Young's modulus 18% low and 21% (29 cases); index 1% high and 3% (34 cases); dielectric constant κ 3% low and 37% (76 cases); Tauc gap 13% low and 23% (31 cases, and 1 with no value). Over amorphous materials of all sorts, they were 1% high and 2% for 50 bond lengths, and 1% high and 13% for 53 coordination numbers. No formation energy or thermal conductivity was compared. Those cases had ε∞, the Born charges and the forces from VASP, so the index and κ with our DFT code's haven't been compared with measurements.", "properties": {"density": {"bar": "met", "least_change_taken_as_resolved": "12%"}, "Young's modulus": {"bar": "missed, with an error in a change of 21% (23% among films), against a bar of 11% and 64% for predicting no change", "least_change_taken_as_resolved": "26%"}, "refractive index": {"bar": "missed, with an error in a change of 4.1% among films, against a bar of 3.5% and 19% for predicting no change", "least_change_taken_as_resolved": "7%"}, "dielectric constant κ": {"bar": "missed, with an error in a change of 37% (45% among films), against a bar of 15% and 90% for predicting no change", "least_change_taken_as_resolved": "57%"}, "Tauc gap": {"bar": "missed, with an error in a change of 23%, against a bar of 9% and 39% for predicting no change", "least_change_taken_as_resolved": "26%"}, "mean bond length": {"bar": "missed, with an error in a change of 2.7% among films, against a bar of 2% and 22% for predicting no change", "least_change_taken_as_resolved": "4%"}, "mean coordination number": {"bar": "missed, with an error in a change of 13% (15% among films), against a bar of 10% and 69% for predicting no change", "least_change_taken_as_resolved": "17%"}}}, "density_g_per_cm3": {"mean": 5.796, "standard_error": 0.061, "cells": 6}, "youngs_modulus_gpa": {"mean": 82.337, "standard_error": 3.29, "cells": 6}, "refractive_index": {"mean": 2.349, "standard_error": 0.03, "cells": 4}, "static_dielectric_constant": {"mean": 29.664, "standard_error": 2.3, "cells": 4}, "tauc_gap_ev": {"mean": 3.733, "standard_error": 0.12, "cells": 4}, "mean_coordination": {"mean": 5.363, "standard_error": 0.098, "cells": 6}, "mean_bond_length_angstrom": {"mean": 2.051, "standard_error": 0.008, "cells": 6}, "formation_energy_ev_per_atom": {"mean": -2.575, "standard_error": 0.011, "cells": 6}, "reuss_lower_bound_on_youngs_modulus_gpa": 71.147, "neighbours": {"Bi": {"O": {"number": 5.828, "median_distance_angstrom": 2.323}}, "Ga": {"O": {"number": 4.529, "median_distance_angstrom": 1.875}}, "O": {"Bi": {"number": 0.995, "median_distance_angstrom": 2.323}, "Ga": {"number": 0.411, "median_distance_angstrom": 1.875}, "Ti": {"number": 1.627, "median_distance_angstrom": 1.93}}, "Ti": {"O": {"number": 5.351, "median_distance_angstrom": 1.93}}}, "spectrum": {"note": "Near and below the gap it includes the defect states that so fast a quench leaves.", "photon_energy_ev": [2.7, 3.2, 3.7, 4.2, 4.7, 5.2, 5.7, 6.2, 6.7], "epsilon_2": [0.0, 0.0, 0.053, 0.665, 2.504, 4.594, 6.112, 6.535, 6.577]}, "notes_on_the_results": {"remarks": ["HSE06's highest filled and lowest empty levels at Γ, which may be a defect's, lie 3.82, 3.74, 3.54, 3.97 eV apart in the cells. It puts the six levels on each side of the gap 1.02 eV further apart, on average, than r²SCAN does.", "Tauc's line is fitted to the cells' mean r²SCAN spectrum of independent electrons, raised by that much, where α is 30,000 to 200,000 cm⁻¹. α first reaches 10,000 cm⁻¹ at 3.90 eV and 100,000 cm⁻¹ at 4.45 eV.", "The cells' own indices are 2.338, 2.340, 2.429, 2.287, and those cells' mean density is 5.853 g/cm³."]}, "run_times": ["r²SCAN response to a field in our DFT code, 8 runs (97 atoms): 28 to 34 s each on one H100.", "r²SCAN+rVV10 relaxation in our DFT code, 4 runs (97 atoms): 46 to 66 s each on 8 vCPUs (AMD EPYC).", "r²SCAN+rVV10 force constants in our DFT code, along moves proposed by the learned potential PET-MAD-S 1.6, 4 runs (97 atoms): 155 to 1,450 s each on 8 vCPUs (AMD EPYC, Intel Xeon)."]}